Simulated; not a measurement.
{"formula": "AgInW2O8", "space_group": "P2/c", "property": "point defect", "of": {"defect": "N on O's site", "site": ["O", "4g", 0.3847, 0.1234, 0.8963]}, "method": {"name": "DD-RSH-CAM supercell at one k-point, with the atoms held where r²SCAN left them after a search in PBEsol, and corrected for its size", "program": "VASP 6.6.1, with our DFT code for the band gap and the permittivities, and pydefect 0.10.1 for the correction", "known_error": "Four deep acceptors' levels were 0.4 to 1.2 eV deeper than measured."}, "notes": ["Only the nearest neighbours are listed, so longer bonds may be left out.", "The remaining notes are on the crystal's structure and ground state.", "r²SCAN puts Cu's and Ag's filled d levels too high, so such a compound's gap is typically 0.8 to 1.5 eV too narrow, and can close."], "caution": "Some of these results are doubtful; see the notes after them.", "values": {"host_band_gap_eV": 4.71, "stable_charges": [1, -1], "transition_levels": [{"charges": "+1/-1", "above_valence_band_eV": 1.66, "below_conduction_band_eV": 3.05}]}, "structure": {"cell": {"a": 10.271, "b": 5.84, "c": 5.039, "beta": 90.84}, "sites": [["Ag", "2e", 0, 0.186, 0.25], ["In", "2f", 0.5, 0.1858, 0.25], ["W", "4g", 0.2597, 0.3223, 0.7549], ["O", "4g", 0.1476, 0.1319, 0.6197], ["O", "4g", 0.1714, 0.4051, 0.0622], ["O", "4g", 0.369, 0.3961, 0.4514], ["O", "4g", 0.3847, 0.1234, 0.8963]], "relaxed_in": "r²SCAN", "starting_structure": "a calculated one from the Materials Project"}, "ground_state": {"method": "r²SCAN", "program": "our DFT code", "energy_above_hull_meV_per_atom": 0, "magnetic_order": "none"}, "notes_on_the_results": {"notes": ["Charges from +1 to −1 were calculated, in a supercell of 96 atoms whose images lie 11.6 Å apart. There, at one mean-value k-point, away from Γ, VASP relaxed twelve defect structures with PBEsol, and then, with r²SCAN, the best at each charge that the defect held. A relaxation stops, often at its first step in the second functional, once it is predicted to gain under 4 meV more in the first or 8 meV in the second, and that gain is counted. One that runs out of steps may have up to 50 meV left. The size correction (after Kumagai and Oba) uses a static permittivity of 11.0 to 17.4 by axis. Of three sites it is on the one that is lowest at a charge of −1, by 0.10 and 0.28 eV in PBEsol. Its other charges were started only there, and on another site its levels may differ. Of the four sites that O has, only three were calculated.", "VASP then ran DD-RSH-CAM on three of the defect's structures and on the perfect cell, with the atoms held. Those are the states that were stable in r²SCAN or might become so, and the hybrid hasn't tested any other charge. The valence-band top is the perfect cell's highest level, moved by r²SCAN's step from its k-point to the true top, and the gap of 4.7 eV is DD-RSH-CAM's by our DFT code. These values leave out spin–orbit coupling, which narrows the ground state's gap by 0.08 eV. DD-RSH-CAM's share of exact exchange falls from 100% at short range to 20% at long range, which is the inverse of the crystal's electronic permittivity, and is half way between at 0.3 Å. Where a band edge is made of d levels whose shell isn't full, DD-RSH-CAM's gap can be far too wide: by 1 to 3 eV in the monoxides from MnO to NiO (Liu et al., 2020, J. Phys.: Condens. Matter 32, 015502). In our tests it is 0.7 eV too wide in TiO₂, whose shell is empty, and in LiCoO₂, whose cobalt has no moment, it is 6.5 eV where HSE06 gives 4.2.", "As the Fermi level rises through the gap, the defect's charge goes from +1 to −1. (+1/−1) lies 1.66 eV above the valence-band top and 3.05 eV below the conduction-band bottom. It takes more than one electron at once (negative U), and there the charge 0 lies 0.47 eV higher.", "Counting from the valence-band top, the study from r²SCAN's energies, in HSE06's gap of 3.5 eV, has (+1/0) unsettled at 0.42 eV; (0/−1) at 0.83 eV. That puts (0/−1) 2.69 eV below HSE06's conduction-band bottom. That study's energy at a charge of 0 isn't plain r²SCAN's, whose self-interaction tends to spread a carrier. The trapped hole's energy is taken from its orbital, as calculated in the same structure without that carrier.", "At a charge of −1, it has 1 W at 1.81 Å and 2 In at 2.13 to 2.21 Å, where O had 1 W at 1.87 Å and 2 In at 2.16 to 2.29 Å. At a charge of +1, it has 1 O at 1.48 Å, 1 W at 1.97 Å and 1 In at 2.27 Å, where O had 1 W at 1.87 Å and 1 In at 2.16 Å, and lies 0.3 Å off the site, and one O atom has moved 1.1 Å towards the defect's site.", "At a charge of 0, DD-RSH-CAM leaves a force of 1.5 eV/Å, net of any in the perfect cell, on an atom of a localised state that misses being stable by 0.47 eV, so that state might gain up to some tenths of an eV by relaxing. With self-interaction taken out, the study in r²SCAN traps a hole 0.83 eV from the valence-band top, at a charge of 0. Methods can differ by half an eV or more on such a carrier, even on one structure.", "Another form of this crystal is 3 meV per atom lower, so this one may be unstable to a distortion that this supercell can't hold."]}, "run_times": {"this_property": ["Our DFT code, r²SCAN DFPT permittivity and Born charges with their ground state (24 atoms, 48 k-points, further k-points of its own for the field's response): 35 s on 16 vCPUs (AMD EPYC).", "Our DFT code, RPA@r²SCAN dielectric matrix at one q-point with its ground state (24 atoms, 2 k-points, 1,261 empty bands, 150 eV screening cutoff): 39 s on 16 vCPUs (AMD EPYC).", "Our DFT code, DD-RSH-CAM single point (24 atoms, 36 k-points): 2.4 min on 16 vCPUs (AMD EPYC).", "Our DFT code, DD-RSH-CAM's screened stand-in single point with band energies (24 atoms, 36 k-points, bands at 6 k-points): 4.5 min on 16 vCPUs (AMD EPYC).", "Our DFT code, r²SCAN single point (24 atoms, 36 k-points): 15 s on 4 vCPUs (AMD EPYC).", "Our DFT code, HSE06 single point with band energies (24 atoms, 36 k-points, bands at 6 k-points): 3.8 min on 16 vCPUs (AMD EPYC).", "Our DFT code, r²SCAN single point with band energies (24 atoms, 64 k-points, bands at 4 k-points): 21 s on 4 vCPUs (AMD EPYC).", "Our DFT code, r²SCAN DFPT Γ-point phonons, permittivity and Born charges with their ground state (24 atoms, 48 k-points, further k-points of its own for the field's response): 87 s on 16 vCPUs (AMD EPYC).", "pydefect, finite-size charge corrections, 22 runs: 2 to 3 s each on 4 vCPUs, summing to 53 s.", "Its runs, timed or not, include those on the perfect crystal, and the semilocal search for the defect's structures."]}}